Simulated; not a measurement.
{"step": "SiI2CH2CHCH2* → CH2CHCH2* + SiI2*", "face": "CoSi₂(111)", "about": "Part of a network of reactions for the thermal atomic layer deposition of CoSi2 on itself. The slab was cut from the crystal at rev-vdW-DF2's lattice (a = 5.349 Å), and is 10.7 Å thick, with its lowest 50% of atoms held and Si outermost. In rev-vdW-DF2 it had the lowest surface energy of 18 endings of 9 low-index faces that aren't polar, each in its smallest cell, at chemical potentials midway between those of the film's equilibria with its two neighbouring solids. In rev-vdW-DF2's tests of this slab with Cl, CO and an adatom, a finer k-mesh than the energies' moved an energy of adsorption by up to 0.02 eV (1.6%), a wider cell (where the site was the same) by 0.01 eV (1.2%), and more held layers by 0.09 eV (7.5%), where the percentages are of those energies' mean size.", "method": "Plane-wave PAW DFT in our DFT code. rev-vdW-DF2 made the structures and vibrations, from starts that learned potentials proposed, and r²SCAN+rVV10, optB88-vdW and RPBE are single points on those structures. optB88-vdW is close kin to rev-vdW-DF2, so their agreement shows little, and RPBE has no dispersion, so it binds large fragments too weakly. A star marks what is adsorbed. Each fragment is alone in its cell on a clean face, where a film that grows is crowded and rough. Energies are electronic, with no zero-point energy unless they say so. The slab is Co36Si72, with its lowest 54 atoms held, in a cell of 1.12 nm² by 27.5 Å, with a dipole correction. Its k-mesh is 2×2 shifted for structures and 3×3 shifted for energies, which are extrapolated from a Gaussian smearing of 0.2 eV. Each energy had a search for lower electronic states. rev-vdW-DF2's also tested for a magnet, and the other methods have spin only where it found one. Wavenumbers are with the slab held still, so by the reduced mass the stretch of a bond to one of its atoms is too low, by up to about half where that atom is much the lighter. Reactants and products are each at their lowest found, and apart, from runs that aren't among those timed here. Atoms count as bonded within 1.22 times the sum of their covalent radii plus 0.1 Å, and hollows of different stacking aren't told apart.", "search": "The learned potential PET-MAD began 18 scans and 40 guesses with the bonds half made, and refined the lowest, which it also tried at 24 other places. Another learned potential climbed from 32 copies of the lowest tops. DFT tried 3 of the lowest paths, and a lower one may exist. Moves between sites and conformers are taken to be faster than the step. One calculator jumped between all these structures, which is the likely cause of any warning on its trajectory's energy.", "known_errors": ["Against 15 barriers of small molecules on Ru, Rh, Ir and NiAl, derived from measurements (three are those of functionals that match molecular beams, one of them RPBE), the mean absolute error was 0.41 eV (46% of the mean size) in rev-vdW-DF2, 0.50 (55%) in r²SCAN+rVV10, 0.35 (39%) in optB88-vdW and 0.16 (18%) in RPBE. On average rev-vdW-DF2 put the 7 from the gas 0.56 eV (77%) too low, the 5 splittings on the surface 0.29 eV (31%) too low and the 3 recombinations 0.28 eV (22%) too high. In rev-vdW-DF2, 29 differences between them of over 0.2 eV (0.87 on average) were 58% off, and 86% had the right sign. So rev-vdW-DF2 missed our pass mark (0.2 eV and 25%, with differences under 50% off and 85% right in sign). RPBE met it. Trends between faces are barely tested. No measured case had a halogen, a precursor or a large ligand, or was on Mo or a silicide.", "A random 162 steps were searched again on PET-MAD alone, about three times as hard and from another seed. In rev-vdW-DF2 its top was over 0.1 eV lower (about 14% of a typical barrier) in 24, and that much higher in 11. Only 10 of the lower ones were converged saddles that lead to the products, and those were at most 0.5 eV lower.", "As a test of the program alone, VASP made r²SCAN+rVV10 single points on the same structures for 1099 steps of smaller fragments without spin. Its barriers differed from our DFT code's by a mean 0.004 eV (0.6% of their mean size), and by at most 0.03."], "outcome": "The top is a saddle that was converged on DFT's forces, with a negative curvature along its mode. DFT relaxations from its two sides gave the structures before and after it. Those could stop at 0.05 eV/Å, so either may be a shelf and no true minimum.", "top_above_the_reactants_eV": {"rev-vdW-DF2": 0.62, "r²SCAN+rVV10": 0.83, "optB88-vdW": 0.44, "RPBE": 0.44, "range": "0.39 eV, 67% of their mean size (0.39 eV without RPBE)"}, "reaction_energy_eV": {"rev-vdW-DF2": 0.18, "r²SCAN+rVV10": 0.12, "optB88-vdW": 0.17, "RPBE": 0.01, "range": "0.17 eV, 142% of their mean size (0.06 eV without RPBE)", "signs": "too near zero to tell"}, "rates": {"about": "By transition-state theory, at kT/h over the highest in free energy of the top and the two sides, with no tunnelling, diffusion or count of equivalent paths. Where two fragments meet, a constant is per site, and is to be multiplied by both coverages. The adsorbate's atoms vibrate harmonically on a rigid slab, with imaginary modes and those under 50 cm⁻¹ raised to that, which understates the entropy of what is loosely bound.", "°C": [200, 300, 400], "forward": {"rev-vdW-DF2_zero_point_change_to_the_top_eV": -0.01, "rev-vdW-DF2_prefactor_over_the_top_at_300_°C_per_s": "3.7e+13", "log10_rate_constant_per_s": {"rev-vdW-DF2": [7.0, 8.2, 9.1], "r²SCAN+rVV10": [4.8, 6.4, 7.5], "optB88-vdW": [8.9, 9.8, 10.4], "RPBE": [8.9, 9.8, 10.4], "range": [4.1, 3.4, 2.9], "range_without_RPBE": [4.1, 3.4, 2.9]}}, "backward": {"rev-vdW-DF2_zero_point_change_to_the_top_eV": -0.01, "rev-vdW-DF2_prefactor_over_the_top_at_300_°C_per_s": "1.4e+13", "log10_rate_constant_per_s": {"rev-vdW-DF2": [8.5, 9.3, 9.9], "r²SCAN+rVV10": [5.7, 7.0, 8.0], "optB88-vdW": [10.3, 10.8, 11.2], "RPBE": [8.5, 9.4, 10.0], "range": [4.6, 3.8, 3.2], "range_without_RPBE": [4.6, 3.8, 3.2]}}}, "in_rev-vdW-DF2": {"apart": {"SiI2CH2CHCH2*": "C to 1 Co and 1 Si (×2); Si to 1 Co and 2 Si", "CH2CHCH2*": "C to 1 Co and 1 Si; C to 1 Co; C to 1 Si", "SiI2*": "Si to 1 Co and 1 Si"}, "along_the_path": {"before": {"eV_against_the_top_on_the_structures_mesh": -0.3, "parting_C6–Si9_Å": 1.98, "bonded": "C to 1 Si; Si to 1 Co and 2 Si"}, "top": {"eV_against_the_top_on_the_structures_mesh": 0.0, "parting_C6–Si9_Å": 2.7, "bonded": "C to 1 Si; Si to 1 Co and 2 Si"}, "after": {"eV_against_the_top_on_the_structures_mesh": -0.17, "parting_C6–Si9_Å": 3.83, "bonded": "C to 1 Si; Si to 1 Co and 1 Si"}}, "at_the_top": {"bonds_to_the_slab_Å": {"C1–Si(s)": [1.96], "Si9–Co(s)": [2.19], "Si9–Si(s)": [2.74, 2.85]}, "own_bonds_Å": {"C1–C4": 1.47, "C4–C6": 1.36, "Si9–I10": 2.53, "Si9–I11": 2.53}, "bader_charge_e": -0.44, "bader_charges_e": {"C1": -0.56, "C4": -0.01, "C6": -0.14, "Si9": 0.89, "I10": -0.4, "I11": -0.4}, "work_function_eV": {"clean": 5.15, "with_it": 4.81}, "d_band_centre_of_the_bonded_atoms_when_clean_eV": -1.26, "largest_move_of_a_slab_atom_Å": 0.22, "wavenumbers_cm-1": "140i 21 28 37 63 67 100 104 139 149 168 272 313 377 402 466 707 736 861 912 974 1007 1050 1174 1271 1360 1401 1540 2946 3005 3034 3041 3127", "structure_Å": "C1 0.00 0.00 2.02; H2 -0.28 1.04 2.27; H3 -0.82 -0.68 2.31; C4 1.29 -0.36 2.63; H5 2.01 0.45 2.77; C6 1.65 -1.61 3.04; H7 2.48 -1.73 3.74; H8 0.96 -2.45 2.95; Si9 3.88 -2.37 1.73; I10 3.86 -4.46 3.14; I11 5.23 -0.79 3.17; Si(s) 0.05 -0.03 0.07; Co(s) 3.82 -2.22 -0.46; Si(s) 1.85 -3.35 0.00; Si(s) 5.79 -3.35 0.03"}}, "run_times": ["a search for a fragment's poses with the learned potential PET-MAD (119 atoms): 1,304 s on 16 vCPUs (AMD EPYC).", "a search for a step's saddles with the learned potential PET-MAD (119 atoms): 1,223 s on 16 vCPUs (AMD EPYC).", "rev-vdW-DF2 search for a saddle and its ends in our DFT code, with the learned potential PET-MAD choosing the steps (119 atoms): 887 s on 16 vCPUs (AMD EPYC).", "rev-vdW-DF2 relaxation of a slab in our DFT code (108 atoms): 32 s on 16 vCPUs (AMD EPYC).", "rev-vdW-DF2 single point on a slab in our DFT code, with a search for lower electronic states, 3 runs (108 to 119 atoms): 19 to 245 s each on 16 vCPUs (AMD EPYC).", "r²SCAN+rVV10 single point on a slab in our DFT code, with a search for lower electronic states, 2 runs (108 to 119 atoms): 115 to 257 s each on 16 vCPUs (AMD EPYC).", "optB88-vdW single point on a slab in our DFT code, with a search for lower electronic states, 2 runs (108 to 119 atoms): 45 to 85 s each on 16 vCPUs (AMD EPYC).", "RPBE single point on a slab in our DFT code, with a search for lower electronic states, 2 runs (108 to 119 atoms): 34 to 86 s each on 16 vCPUs (AMD EPYC, Intel Xeon).", "searches for saddles and their ends with a learned potential, and not DFT (119 atoms): 30 s on one shared H100.", "rev-vdW-DF2 force constants of an adsorbate by finite differences in our DFT code, 2 runs (119 atoms): 324 to 766 s each on 16 vCPUs (AMD EPYC)."]}